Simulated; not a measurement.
{"formula": "Sr2La14Cu5Zn3O32", "space_group": "Pm", "property": "relaxed structure and formation energy", "method": {"name": "r²SCAN", "program": "dft", "known_error": "On oxides and halides in our tests, it missed measured formation enthalpies by 0.07 eV per atom and volumes by 1% on average. Its competing phases and elements may have used any of our builds. Put on one zero, their energies agreed within 0.13 meV per atom in nine of ten, but about one magnetic run in fifty ended in another state."}, "notes": ["A learned potential took the relaxation's first steps, and DFT finished it. No distortion of lower symmetry was looked for, except any that an order of spins or orbitals brings, so the crystal may be unstable against one.", "The hull is built from a list of measured and predicted phases of these elements, in the same method. Most of those were relaxed by a learned potential and then loosely by DFT, which in a few left the potential's cell as it was.", "In our tests the cohesive energies of 22 transition metals missed by 0.4 eV per atom on average, and a compound carries its elements' errors in proportion.", "The states at the Fermi level are averaged over about 0.1 eV.", "A label such as Sr1 counts that element's sites, in the structure's order.", "Our list of phases has no other structure of this formula, so none was compared.", "The relaxed crystal is itself among the listed phases, one from the Materials Project.", "Without a U, r²SCAN can turn an insulating oxide or halide with moments into a metal.", "r²SCAN can give a metal moments that are too large, or that the real one lacks, and can choose the wrong order."], "caution": "Some of these results are doubtful; see the notes after them.", "structure": {"cell": {"a": 5.478, "b": 5.376, "c": 25.933, "beta": 90.08}, "sites": [["Sr", "1a", -0.0047, 0, 0.0003], ["Sr", "1a", 0.4908, 0, 0.2472], ["La", "1a", 0.0084, 0, 0.4985], ["La", "1a", 0.4859, 0, 0.7496], ["La", "1a", 0.5089, 0, 0.3859], ["La", "1a", 0.5152, 0, 0.8921], ["La", "1a", 0.9839, 0, 0.1375], ["La", "1a", 0.9889, 0, 0.6377], ["La", "1b", 0.0095, 0.5, 0.7495], ["La", "1b", 0.0084, 0.5, 0.2486], ["La", "1b", 0.4774, 0.5, 0.0009], ["La", "1b", 0.4899, 0.5, 0.499], ["La", "1b", 0.5003, 0.5, 0.1385], ["La", "1b", 0.5111, 0.5, 0.6385], ["La", "1b", 0.9847, 0.5, 0.3873], ["La", "1b", 0.9902, 0.5, 0.8899], ["Cu", "1a", 0.4912, 0, 0.0687], ["Cu", "1a", 0.9977, 0, 0.8201], ["Cu", "1a", 0.9979, 0, 0.3162], ["Cu", "1b", 0.4957, 0.5, 0.3171], ["Cu", "1b", 0.9904, 0.5, 0.0681], ["Zn", "1a", 0.4979, 0, 0.5671], ["Zn", "1b", 0.4995, 0.5, 0.8211], ["Zn", "1b", 1.0008, 0.5, 0.5665], ["O", "1a", 0.0119, 0, 0.2264], ["O", "1a", 0.0561, 0, 0.7252], ["O", "1a", 0.4499, 0, 0.4794], ["O", "1a", 0.4727, 0, 0.9837], ["O", "1a", 0.5168, 0, 0.1488], ["O", "1a", 0.5489, 0, 0.6598], ["O", "1a", 0.931, 0, 0.9081], ["O", "1a", 0.951, 0, 0.4115], ["O", "1b", 0.0444, 0.5, 0.4801], ["O", "1b", 0.0538, 0.5, 0.9754], ["O", "1b", 0.4534, 0.5, 0.7294], ["O", "1b", 0.4401, 0.5, 0.2258], ["O", "1b", 0.5369, 0.5, 0.9073], ["O", "1b", 0.5476, 0.5, 0.4127], ["O", "1b", 0.9481, 0.5, 0.6601], ["O", "1b", 0.9458, 0.5, 0.1606], ["O", "2c", 0.2443, 0.2452, 0.8238], ["O", "2c", 0.2464, 0.2522, 0.3246], ["O", "2c", 0.2395, 0.2562, 0.0729], ["O", "2c", 0.2501, 0.2508, 0.5756], ["O", "2c", 0.7413, 0.2571, 0.066], ["O", "2c", 0.7489, 0.2503, 0.5638], ["O", "2c", 0.753, 0.2462, 0.8125], ["O", "2c", 0.7475, 0.2535, 0.3172]], "relaxed_in": "r²SCAN", "before_relaxation": {"source": "a calculated one from the Materials Project", "space_group": "Pm", "cell": {"a": 5.562, "b": 5.402, "c": 25.941, "beta": 90.17}, "sites": [["Sr", "1a", 0, 0, 0], ["Sr", "1a", 0.4909, 0, 0.2466], ["La", "1a", 0.0084, 0, 0.4985], ["La", "1a", 0.4777, 0, 0.7495], ["La", "1a", 0.5117, 0, 0.3864], ["La", "1a", 0.5178, 0, 0.8926], ["La", "1a", 0.9792, 0, 0.1379], ["La", "1a", 0.9816, 0, 0.6381], ["La", "1b", 0.0101, 0.5, 0.7494], ["La", "1b", 0.0141, 0.5, 0.248], ["La", "1b", 0.4746, 0.5, 0.0009], ["La", "1b", 0.4818, 0.5, 0.4984], ["La", "1b", 0.5092, 0.5, 0.1387], ["La", "1b", 0.5093, 0.5, 0.6389], ["La", "1b", 0.9803, 0.5, 0.3876], ["La", "1b", 0.9852, 0.5, 0.8906], ["Cu", "1a", 0.4939, 0, 0.0694], ["Cu", "1a", 0.9936, 0, 0.82], ["Cu", "1a", 0.9985, 0, 0.3165], ["Cu", "1b", 0.4957, 0.5, 0.3165], ["Cu", "1b", 0.9936, 0.5, 0.0683], ["Zn", "1a", 0.4943, 0, 0.5678], ["Zn", "1b", 0.4976, 0.5, 0.8222], ["Zn", "1b", 0.9961, 0.5, 0.5674], ["O", "1a", 0.0244, 0, 0.2261], ["O", "1a", 0.0624, 0, 0.7239], ["O", "1a", 0.4364, 0, 0.4778], ["O", "1a", 0.465, 0, 0.9798], ["O", "1a", 0.5414, 0, 0.1527], ["O", "1a", 0.5552, 0, 0.6602], ["O", "1a", 0.9255, 0, 0.908], ["O", "1a", 0.9361, 0, 0.4126], ["O", "1b", 0.0526, 0.5, 0.4787], ["O", "1b", 0.0613, 0.5, 0.9748], ["O", "1b", 0.4381, 0.5, 0.7277], ["O", "1b", 0.4401, 0.5, 0.2279], ["O", "1b", 0.5465, 0.5, 0.9078], ["O", "1b", 0.5489, 0.5, 0.4112], ["O", "1b", 0.9338, 0.5, 0.6602], ["O", "1b", 0.9422, 0.5, 0.1618], ["O", "2c", 0.2392, 0.2457, 0.8238], ["O", "2c", 0.2432, 0.2512, 0.3256], ["O", "2c", 0.2434, 0.2578, 0.0746], ["O", "2c", 0.2466, 0.2515, 0.5765], ["O", "2c", 0.7432, 0.2592, 0.0656], ["O", "2c", 0.7446, 0.2505, 0.5615], ["O", "2c", 0.7508, 0.2463, 0.8108], ["O", "2c", 0.7511, 0.2529, 0.3166]]}}, "values": {"formation_energy_eV_per_atom": -2.833, "energy_above_hull_meV_per_atom": 34, "cohesive_energy_eV_per_atom": 5.93, "band_gap_eV": 0.0, "states_at_fermi_level_per_eV_per_atom": 0.09, "unenhanced_sommerfeld_coefficient_mJ_per_K2_per_mol_of_atoms": 0.21, "density_g_per_cm3": 6.84, "volume_Å3_per_atom": 13.64, "magnetic_order": "ferrimagnetic", "kind_of_order_is_decided_in_this_method": false, "net_moment_μB_per_formula_unit": 1.85, "dimensions_of_bonding": 3, "is_polar": true, "nearest_neighbours_Å": {"Cu–O": 1.89, "Zn–O": 1.93, "La–O": 2.24, "Sr–O": 2.42}, "neighbours": {"Sr1": "9 O at 2.42 to 2.89 Å", "Sr2": "9 O at 2.56 to 2.91 Å", "La1, La2, La3, La6, La10, La12 and La13": "9 O (8 at 2.26 to 2.78 and 1 at 3.08 to 3.19 Å)", "La4": "9 O (8 at 2.31 to 2.78 and 1 at 3.23 Å) and 1 Cu at 3.24 Å", "La5 and La7": "9 O at 2.31 to 3.09 Å", "La8": "9 O (8 at 2.31 to 2.75 and 1 at 3.17 Å)", "La9": "9 O (8 at 2.41 to 2.72 and 1 at 3.23 Å) and 4 Cu (1 at 3.19, 2 at 3.21 and 1 at 3.31 Å)", "La11": "9 O (8 at 2.29 to 2.70 and 1 at 3.09 Å)", "La14": "9 O (1 at 2.24 and 8 at 2.52 to 3.03 Å)", "Cu1": "6 O (4 at 1.95, 1 at 2.08 and 1 at 2.21 Å) [CuO₆ octahedron, uneven bonds]", "Cu2 and Cu5": "6 O (4 at 1.89 to 1.90 and 2 at 2.31 to 2.48 Å) [CuO₆ octahedron, uneven bonds, angles 87 to 94°]", "Cu3 and Cu4": "6 O (4 at 1.91 to 1.93 and 2 at 2.33 to 2.49 Å) [CuO₆ octahedron, uneven bonds, angles 85 to 95°]", "Zn1, Zn2 and Zn3": "6 O (4 at 1.93 to 1.96 and 2 at 2.25 to 2.45 Å) [ZnO₆ octahedron, uneven bonds]", "O1 and O4": "3 La (1 at 2.31 to 2.39 and 2 at 2.72 to 2.75 Å), 1 Cu at 2.21 to 2.33 Å and 2 Sr at 2.65 to 2.91 Å", "O2 and O14": "5 La (2 at 2.26 to 2.48, 2 at 2.77 to 2.78 and 1 at 3.15 to 3.19 Å) and 1 Cu at 2.48 to 2.49 Å", "O3, O6, O9 and O11": "1 Zn at 2.25 to 2.42 Å and 5 La (4 at 2.35 to 2.75 and 1 at 3.08 to 3.12 Å)", "O5": "1 Cu at 2.08 Å, 1 Sr at 2.56 Å and 4 La (1 at 2.58, 2 at 2.70 and 1 at 2.93 Å)", "O7": "1 Cu at 2.31 Å, 4 La (1 at 2.31, 2 at 2.75 and 1 at 3.23 Å) and 1 Sr at 2.42 Å", "O8": "5 La (4 at 2.28 to 2.77 and 1 at 3.13 Å) and 1 Cu at 2.49 Å", "O10 and O12": "3 La (2 at 2.24 to 2.44 and 1 at 3.17 to 3.23 Å), 1 Cu at 2.39 to 2.43 Å and 2 Sr at 2.76 to 2.78 Å", "O13": "1 Zn at 2.25 Å and 5 La at 2.45 to 3.03 Å", "O15": "5 La (2 at 2.34 to 2.46, 2 at 2.76 and 1 at 3.14 Å) and 1 Zn at 2.45 Å", "O16": "5 La at 2.31 to 3.09 Å and 1 Cu at 2.41 Å", "O17 and O23": "1 Cu at 1.89 Å, 1 Zn at 1.96 Å (Cu–O–Zn 167 to 175°) and 4 La at 2.55 to 2.78 Å", "O18, O19, O21 and O24": "2 Cu at 1.89 to 1.95 Å (168 to 179° apart), 3 La at 2.53 to 2.71 Å and 1 Sr at 2.60 to 2.77 Å", "O20 and O22": "2 Zn at 1.93 Å (166 to 175° apart) and 4 La at 2.54 to 2.75 Å"}, "shortest_distances_of_other_pairs_Å": {"La–Zn": 3.2, "Sr–Cu": 3.21, "Sr–La": 3.56, "La–La": 3.57, "Zn–Zn": 3.83, "Cu–Cu": 3.83, "Cu–Zn": 3.83}, "lowest_mixture_of_other_formulas": [{"formula": "La4CuO7", "space_group": "C2/m", "share_of_atoms": 0.643, "formation_energy_eV_per_atom": -3.217, "structure_is_from": "Alexandria"}, {"formula": "SrLaCuO4", "space_group": "I4mm", "share_of_atoms": 0.25, "formation_energy_eV_per_atom": -2.497, "structure_is_from": "the Materials Project"}, {"formula": "ZnO", "space_group": "P6_3mc", "share_of_atoms": 0.107, "formation_energy_eV_per_atom": -1.636, "structure_is_from": "the Materials Project"}], "energy_above_that_mixture_meV_per_atom": 34}, "notes_on_the_results": {"notes": ["Through its 9 O, each Sr shares faces with 5 La and 4 Cu, edges with 4 La, and corners with 4 Sr, 4 La and 1 Cu. Through its 9 O, each La shares faces with 0 to 4 Sr, 1 to 5 La, 0 to 4 Cu and 0 to 4 Zn, edges with 0 to 2 Sr and 2 to 4 La, and corners with 0 to 4 Sr, 4 to 8 La, 0 to 1 Cu and 0 to 1 Zn. Through its 6 O, Cu1 shares faces with 2 Sr and 6 La, and corners with 1 Sr, 1 La and 4 Cu (Cu–O–Cu 173 to 176°). Through its 6 O, Cu2 shares faces with 8 La, and corners with 1 Sr, 1 La and 4 Zn. Through their 6 O, Cu3 to Cu5 each share faces with 2 Sr and 6 La, and corners with 2 La and 4 Cu (Cu–O–Cu 168 to 179°). Through their 6 O, Zn1 and Zn3 each share faces with 8 La, and corners with 2 La and 4 Zn (Zn–O–Zn 166 to 175°). Through its 6 O, Zn2 shares faces with 8 La, and corners with 2 La and 4 Cu.", "The formation energy is relative to fcc Sr (ferromagnetic in r²SCAN, unlike the real metal; the moments lower that metal by about 8 meV per Sr atom), double hcp La, fcc Cu, hcp Zn and O₂ molecules.", "The magnetic order is undecided, since the lowest states are too close to rank with confidence."]}, "run_times": {"relaxation_and_ground_state": ["The learned potential PET-MAD, first guess at the structure, which DFT may not use (56 atoms): 17 s on 4 vCPUs (Intel Xeon).", "r²SCAN single point, 52 runs: from 49 s (56 atoms, 36 k-points, spin-polarised, light settings) to 11 min (112 atoms, 81 k-points, spin-polarised) on 16 vCPUs (Intel Xeon), summing to 2.4 h.", "r²SCAN relaxation (56 atoms, 50 k-points, spin-polarised, 11 steps): 5.6 min on 16 vCPUs (Intel Xeon).", "r²SCAN single point with band energies (56 atoms, 162 k-points, bands at 99 k-points, spin-polarised): 9.1 min on 16 vCPUs (Intel Xeon).", "Together these used 42 vCPU-hours."]}}